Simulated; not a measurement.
{"formula": "Sr2BiScO6", "space_group": "R-3", "property": "band gap", "method": {"name": "HSE06, without phonons or spin–orbit coupling, but for the values that name the coupling", "program": "dft", "known_error": "In our tests on 150 semiconductors to which it gave 1 to 4 eV, HSE06 missed the measured gap by 0.3 eV on average, and was up to about 1 eV too narrow in ionic ones."}, "notes": ["The change that spin–orbit coupling makes to the gap is from HSE06 made self-consistent with it.", "Coordinates of k are in the reciprocal axes of the conventional cell."], "structure": {"cell": {"a": 5.833, "c": 14.091}, "sites": [["Sr", "6c", 0, 0, 0.2496], ["Bi", "3a", 0, 0, 0], ["Sc", "3b", 0, 0, 0.5], ["O", "18f", -0.0012, 0.4322, 0.2496]], "relaxed_in": "r²SCAN", "starting_structure": "a calculated one from the Alexandria database"}, "values": {"band_gap_eV": 3.78, "gap_type": "indirect, but nearly direct", "valence_top_at": "zone-boundary point k = (0.5, 0, 0.5)", "conduction_bottom_at": "zone-boundary point k = (0, 0.5, 1)", "least_direct_gap_eV": 3.79, "least_direct_gap_at": "zone-boundary point k = (0, 0.5, 1)", "band_gap_with_spin_orbit_eV": 3.81, "least_direct_gap_with_spin_orbit_eV": 3.83}, "ground_state": {"method": "r²SCAN", "program": "dft", "energy_above_hull_meV_per_atom": 8, "band_gap_eV": 2.71, "band_gap_with_spin_orbit_eV": 2.75, "magnetic_order": "none"}, "notes_on_the_results": {"notes": ["The remaining notes are on the crystal's structure and ground state.", "The crystal lies 8 meV per atom above another structure of this formula, one from Alexandria in space group P2_1/c."]}, "run_times": {"this_property": ["HSE06 single point (10 atoms, 4×4×4 k-mesh): 11 s on 16 vCPUs (AMD EPYC).", "HSE06 single point with band energies (10 atoms, 3×3×3 k-mesh, bands at 3 k-points): 11 s on 16 vCPUs (AMD EPYC).", "HSE06+SOC single point with band energies (10 atoms, 3×3×3 k-mesh, bands at 3 k-points): 63 s on 16 vCPUs (AMD EPYC).", "Together these used 23 vCPU-minutes."]}}